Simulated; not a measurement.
{"film": "amorphous In–Si–Zn oxide (In:Si:Zn = 3:1:2)", "defect": "one added H", "series": "Added H atoms in amorphous In–Si–Zn oxide (In:Si:Zn = 3:1:2), from site to site", "method": "Plane-wave PAW DFT in our DFT code, at the one k-point (¼, ¼, ¼) and at the film's own fixed lattice. r²SCAN found the structures, with the middle of a smooth cutoff at 330 eV in the searches and then at 540 eV. HSE06, DD-PBE0 and HISS are single points at those structures, at 510 eV. DD-PBE0 has 1/ε∞ = 0.282 of exact exchange, by the film's calculated ε∞, and HISS is a double range-separated hybrid. An even number of electrons was relaxed without spin, and then tested for a lower magnetic state in r²SCAN, but in the hybrids only at saddles with a narrow gap. \"HSE06, relaxed\" is no single point, but has each structure converged again in HSE06. At each charge DFT relaxed starting structures about the site, and for a full shell that stayed there a learned potential proposed more. The lowest form at the site was taken, which needn't be the lowest in the cell. Where hops were searched, it then settled, step by step, into any lower minimum that it reaches with its electrons kept, either over less than 0.2 eV or, if that minimum is no hop away, by a way no higher than its lowest hop. Values are for the settled form unless they say otherwise. H was searched throughout one sphere, of radius 3.5 Å about an O, so its forms lie at different places. At +1 it's a hydroxyl. At −1 it was searched as H⁻ on metal, and separately as a hydroxyl beside two electrons that metals trap within 4.2 Å of the H, and a level takes the lower of those in each method unless it says otherwise. That second search mostly began by drawing two metals together as the O between them made way, or by making room for a lone pair on any Sn, Sb or Ge. It had no learned potential, hops or settling, so how fast its form arises is unknown, and charge 0 wasn't started from it. A formation energy has the Fermi level at the conduction edge, counts O from ½O₂ and H from ½H₂ at rest, and has Kumagai and Oba's correction for a charge's images. A level (q/q′) is the Fermi level at which those charges tie. Levels are counted from the same method's conduction edge in the perfect cell, with its atoms at rest, so a negative one is in the gap and a positive one in the band. That edge is at Γ, from a 2×2×2 mesh. Electrons that spread over more than a quarter of the atoms are the band's, and give no value. Atoms' shares and charges, lengths and harmonic wavenumbers are r²SCAN's. A free energy adds the ideal gas and three modes for each atom that comes or goes, and no other change in the film's vibrations or edges. To see whether the glass itself had relaxed, each full shell's form was undone, with any missing O put back in the best of up to 25 holes. A form one hop away wasn't, and may include such a gain. It's the end of one of the lowest few hops, and others may end lower. A metal counts as bonded to O and to H within 2.65 and 2.45 Å for In, 2.15 and 1.95 Å for Si and 2.5 and 2.25 Å for Zn. A bond to O is broken or made if it passes that by 0.15 Å on both sides. Coordinates are in Å from the O, the vacant site, the H or the middle of two H.", "film's_making": "The film is modelled by 6 cubic and periodic cells of 145 atoms, with no surface and no hydrogen of their own. They're fully oxidised (In at +3, Si at +4, Zn at +2), so no cation dopes them, and they have no carriers. A learned potential cooled each from a melt, at 30 K/ps from 1,900 to 700 K, at no pressure. Its cations began mixed at random, and cells so small can't show whether they would separate. r²SCAN relaxed the cells to zero pressure, though a cube keeps a shear stress, mostly of 1 to 2 GPa, and aged them: it put a vacancy (neutral, and +2) or a proton at each O, or a hydride beside each metal atom, relaxed, undid that and relaxed again, and kept forms that were over 0.04 eV lower with no O–O or metal–metal bond. A wider search can still find lower ones. A sputtered or ALD film isn't made so, and its structure may differ.", "known_errors": "A random sample of defects was repeated, across some tens of amorphous oxides of In or Sn with various other cations. At the same structures, 34 r²SCAN levels differed in VASP by 0.03 eV, and 70 formation energies by 0.05 (root mean squares; 2 and 4% of the gap). From each method's conduction edge, 136 levels lay on average 0.53 eV higher in r²SCAN than in the RPA with G₀W₀'s edge, and 0.38 higher in HSE06 (20 and 14% of G₀W₀'s gap). DD-PBE0's and HISS's differed from the RPA's by 2 and 4% of it (root mean squares), though their gaps are 19 and 23% wider. None of those was a one-electron level, or that of a hydroxyl's own search. At 16 sites in ten oxides with other cations than In, Ga and Zn, about 50% more starts were added to r²SCAN's search for a hydroxyl at −1. Fourteen kept their energy within 0.05 eV. One came out 0.09 eV higher, and one 0.74 lower, which lowers its level by about a third of r²SCAN's gap. The following tests are of the same methods in amorphous In–Ga–Zn oxides. At 34 sites r²SCAN's search was repeated with twice the effort and another seed. Of their 60 forms, 49 kept their energy within 0.05 eV. Seven came out lower, by up to 0.4 eV (about 30% of r²SCAN's gap), and four higher, by up to 0.75. Forms in five compositions were relaxed again in cells eight times as large, in r²SCAN at the lower cutoff and with no new search. Some bare vacancies then gave their electrons to the band, and fell by 0.4 to 1.5 eV (30% of r²SCAN's gap or more), so the small cell can hold forms that a film wouldn't. They were all three neutral ones whose filled level lay within 0.3 eV of the conduction edge, three of 13 from there to 0.7, and seven of nine at +1 within 0.6, but none of 13 deeper forms. With electrons kept at the defect, 39 levels moved by 0.05 eV (root mean square; 4% of that gap), and 81 formation energies by 0.06, but 20 others, in which more than five atoms move over 0.5 Å, by 0.18 (15%). Those tests were made before the hydroxyl was searched at −1. With about twice the starts its energy stayed within 0.05 eV at 17 of 24 sites, fell at six, by up to 0.3 eV (about 25% of r²SCAN's gap), and rose at one, by 0.4. A site then also starts from the whole cell's other minima, which lowered about one in eight, by a median of 0.3 eV and up to 1.2. Others may be missed by as much. In cells eight times as large, 20 forms with two electrons trapped beside one H were relaxed again too. Five of the nine whose filled level lay over r²SCAN's conduction edge or within 0.3 eV of it gave them to the band, but none of 11 deeper ones. With their electrons kept, their levels moved by 0.05 eV (root mean square; 3% of r²SCAN's gap). With the hydroxyl, 13 r²SCAN levels differed in VASP by 0.02 eV (2% of the gap), and 11 lay on average 0.57 eV over the RPA's, HSE06's 0.36 over, DD-PBE0's 0.04 under and HISS's 0.06 over (19, 12, 1 and 2% of G₀W₀'s gap). The correction for images puts its whole charge at the H, which by a model of two point charges lowers its level by about 0.02 eV.", "lab_check": "Nothing that this method gives for defects in this film has been checked against measurements. Against six measured amorphous oxides with Sn or Mg, HSE06's gaps were on average 31% too narrow, and HISS's and DD-PBE0's 12 and 15% off (root mean squares). What follows is of the same method in oxides of In, Ga and Zn alone. We found no measured thermodynamic level or formation energy of this defect in an amorphous film, so those and their trends with composition are unchecked. r²SCAN and HSE06 make H a shallow donor in crystalline ZnO, In₂O₃ and β-Ga₂O₃, as H or muonium is observed to be, while DD-PBE0 and HISS put its (+1/−1) level 0.3 eV under β-Ga₂O₃'s conduction edge. In dense amorphous InGaZnO₄ each method makes the lowest H⁺ stabler than the lowest H⁻ up to the conduction edge, in all eight cells, and in HSE06 no neutral atom was stable at any of 58 sites, as measured carriers and muons imply. A hydroxyl beside two trapped electrons, which was searched after that check, is stabler than the cell's lowest H⁺ at the edge in one of them in DD-PBE0 and HISS, and in none in r²SCAN or HSE06. With no bar set, H⁻'s filled level there (at the 50 or so sites where it stood out from the valence band) was on average 27% shallower in HSE06 than a measured state that grows with H but may be OH's, and 3 to 6% deeper in HISS and DD-PBE0. Five of hydrogen's harmonic wavenumbers in crystalline ZnO and In₂O₃ were 5.3% from measured ones in r²SCAN (root mean square, with the stretches' anharmonicity taken out), which just misses our bar of 5%. HSE06's gap of amorphous InGaZnO₄ is 21% under measured ones, and DD-PBE0's and HISS's are 8 to 9% over.", "cell": {"atoms": "In30 Si10 Zn20 O85", "side_Å": 12.23, "film's_density_g/cm³": 5.81}, "site": "cell 5, site 90, an O that was chosen at random, apart from its cell's others", "cell's_gap_eV": {"r²SCAN": 1.31, "HSE06": 2.4, "DD-PBE0": 3.4, "HISS": 3.3, "HSE06, relaxed": 2.47}, "calculated_static_permittivity_in_the_correction": 13.3, "charges": [{"charge": "+1", "starting_structures": "59, of which 12 went to another place or bonding", "hydrogen_is": "a hydroxyl", "hydrogen": [{"nearest_O_Å": 0.989, "next_O_Å": 1.64, "between_those_O_Å": 2.62, "nearest_O's_metals": "Zn at 1.97 Å (5 O), In at 2.06 Å (5 O)", "Bader_charge_e": 0.61}], "from_the_chosen_site_Å": 3.54, "film's_change": {"furthest_move": "In by 1.73 Å", "move_over_0.5_Å": "2 In, 1 Si, 8 O and 2 Zn", "bonds_broken": "10 In–O, 1 Si–O and 3 Zn–O", "bonds_made": "7 In–O, 1 Si–O and 2 Zn–O"}, "atoms_within_3.5_Å_xyz": "H 0.00 0.00 0.00; O -0.85 -0.51 0.05; O 1.46 0.74 0.11; Zn -1.08 -0.65 2.00; O 0.15 -0.04 -2.40; In -1.89 0.44 -1.45; O 1.62 -1.88 -0.73; In 2.25 -0.98 1.00; Si 0.83 -1.44 -2.08; Si 1.58 2.31 -0.08; O -1.33 1.30 2.23; O 1.00 -0.82 2.81; O 0.32 2.99 0.83; O -0.71 -2.61 1.84; Si -0.24 2.44 2.35", "H's_wavenumbers_cm⁻¹": [3208, 1256, 918], "formation_energy_eV": {"r²SCAN": -1.14, "HSE06": -1.1, "DD-PBE0": -0.72, "HISS": -0.92, "HSE06, relaxed": -1.04}, "of_which_the_images'_correction_in_r²SCAN_eV": 0.08}, {"charge": "0", "searched_without": "any start from the hydroxyl beside trapped electrons, which with one electron may be a form too, and the lowest", "starting_structures": "2, of which 1 trapped their charge elsewhere in the film and 1 gave electrons to the conduction band", "no_form": "r²SCAN found none here, and the hybrids weren't tried."}, {"charge": "−1", "searched_as": "H⁻ on metal", "starting_structures": "45, of which 11 gave electrons to the conduction band and 3 went to another place or bonding", "hydrogen_is": "H on metal", "hydrogen": [{"nearest_O_Å": 2.428, "its_metals": "In at 1.99 Å (5 O), In at 2.01 Å (6 O)", "Bader_charge_e": -0.47}], "from_the_chosen_site_Å": 3.41, "film's_change": {"furthest_move": "O by 1.44 Å", "move_over_0.5_Å": "3 O and 1 In", "bonds_broken": "4 In–O", "bonds_made": "1 In–O and 2 Zn–O"}, "atoms_within_3.5_Å_xyz": "H 0.00 0.00 0.00; In -0.21 -1.93 0.40; In 1.19 1.32 -0.93; O 1.68 1.13 1.34; In -0.27 1.16 2.31; O -0.84 1.66 -1.83; O 1.76 -1.88 -0.67; O -0.33 -1.00 2.45; Zn 2.78 -0.54 0.65; O -0.89 -2.25 -1.64; O -2.89 0.43 -0.55; O -2.29 -1.91 0.59; O 1.21 0.24 -2.78; Si -2.32 1.80 -1.19; In 0.64 -1.76 -2.85", "H's_wavenumbers_cm⁻¹": [1203, 858, 700], "highest_filled_Kohn–Sham_level_with_over_8%_on_H,_where_near_or_over_the_valence_edge_eV": {"DD-PBE0": -3.54, "HISS": -3.29, "HSE06, relaxed": -2.59}, "formation_energy_eV": {"r²SCAN": 0.98, "HSE06": 0.88, "DD-PBE0": 0.46, "HISS": 0.54, "HSE06, relaxed": 0.85}, "of_which_the_images'_correction_in_r²SCAN_eV": 0.1, "a_lower_form_one_hop_away": {"hop": "from H on metal to a hydroxyl", "barrier_in_r²SCAN_eV": 0.81, "formation_energy_eV": {"r²SCAN": 0.53, "HSE06": 0.27, "DD-PBE0": -0.16, "HISS": -0.02, "HSE06, relaxed": 0.18}}, "to_add_for_a_free_energy_eV": {"for its H, against 0.05 bar of H₂": {"100 °C": 0.29}}}, {"charge": "−1", "searched_as": "a hydroxyl beside two trapped electrons", "starting_structures": "98, of which 41 gave electrons to the conduction band, 3 trapped their charge elsewhere in the film and 16 went to another place or bonding", "hydrogen_is": "a hydroxyl", "hydrogen": [{"nearest_O_Å": 1.018, "next_O_Å": 1.5, "between_those_O_Å": 2.52, "nearest_O's_metals": "In at 2.17 Å (6 O), In at 2.19 Å (6 O), In at 2.28 Å (5 O)", "Bader_charge_e": 0.63}], "trapped_electrons": {"of_the_highest_filled_level": "In with 4 O has 18% (and gains 0.52 e), In with 5 O has 17% (and gains 0.51 e)", "closest_of_those_metals": "In–In at 2.86 Å, against 3.84 in the perfect film"}, "from_the_chosen_site_Å": 2.63, "film's_change": {"furthest_move": "O by 2.72 Å", "move_over_0.5_Å": "12 O, 7 In and 1 Zn", "bonds_broken": "13 In–O and 1 Zn–O", "bonds_made": "9 In–O and 3 Zn–O"}, "atoms_within_3.5_Å_xyz": "H 0.00 0.00 0.00; O 0.93 -0.10 0.40; O -1.38 0.25 -0.54; Si -0.93 1.66 -1.20; O 0.59 1.62 -1.76; In 0.87 -2.36 0.71; O 0.20 -2.35 -1.37; In 1.07 0.85 2.37; In 2.49 1.00 -0.64; O -0.78 2.68 0.14; In -1.81 -1.70 -1.43; O -1.06 0.92 2.77; O 1.06 -1.30 2.75", "H's_wavenumbers_cm⁻¹": [2662, 1306, 1060], "trapped_electrons'_Kohn–Sham_level_eV": {"r²SCAN": -0.25, "HSE06": -0.76, "DD-PBE0": -1.63, "HISS": -1.21, "HSE06, relaxed": -0.93}, "formation_energy_eV": {"r²SCAN": 0.12, "HSE06": -0.02, "DD-PBE0": -0.38, "HISS": -0.11, "HSE06, relaxed": -0.05}, "of_which_the_images'_correction_in_r²SCAN_eV": 0.07, "relaxed_at_+1,_in_r²SCAN_at_the_lower_cutoff": {"over_the_form_given_at_+1_eV": 0.61, "film's_furthest_atom_from_its_first_place_Å": 2.82}}], "level_(+1/−1)_from_the_conduction_edge_eV": {"r²SCAN": 0.63, "HSE06": 0.54, "DD-PBE0": 0.17, "HISS": 0.41, "HSE06, relaxed": 0.49}, "that_level_with_each_form_at_−1_eV": {"searched as H⁻ on metal": {"r²SCAN": 1.06, "HSE06": 0.99, "DD-PBE0": 0.59, "HISS": 0.73, "HSE06, relaxed": 0.94}, "searched as a hydroxyl beside two trapped electrons": {"r²SCAN": 0.63, "HSE06": 0.54, "DD-PBE0": 0.17, "HISS": 0.41, "HSE06, relaxed": 0.49}}, "that_level_with_the_lower_forms_one_hop_away_eV": {"r²SCAN": 0.63, "HSE06": 0.54, "DD-PBE0": 0.17, "HISS": 0.41, "HSE06, relaxed": 0.49}, "stable_charge_at_the_conduction_edge,_before_any_hop": {"r²SCAN": "+1", "HSE06": "+1", "DD-PBE0": "+1", "HISS": "+1", "HSE06, relaxed": "+1"}, "those_methods_agree_on_it": true, "notes": ["At charge +1, it settled outside the places or the bonding that were searched, and the values are for where it went.", "At charge +1, it settled further once its search was pooled with another in this cell.", "In the first form at −1, the film doesn't go back once the defect is undone, but in r²SCAN stays 0.39 eV over where it began.", "In the second form at −1, in r²SCAN, the highest filled level lies over the conduction edge or within 0.3 eV of it, so in a larger cell the band may take its electrons.", "In the second form at −1, the film doesn't go back once the defect is undone, but in r²SCAN stays 0.75 eV over where it began."], "note_on_the_runs": "A run of rough relaxations has up to four, with the time of all and the steps of the longest.", "run_times": ["rough r²SCAN relaxations of a search, in our DFT code, 61 runs (145 to 146 atoms): 64 to 2,060 s each on 4 vCPUs (AMD EPYC, AMD EPYC 9755, Intel Xeon).", "relaxations with a learned potential, and not DFT, 2 runs (146 atoms): 6 to 10 s each on one shared H100.", "r²SCAN relaxation and single point, in our DFT code, 7 runs (145 to 146 atoms): 125 to 215 s each on 8 vCPUs (AMD EPYC, AMD EPYC 9755).", "single points in HSE06, DD-PBE0, HISS, with the search for lower states, in our DFT code, 4 runs (145 to 146 atoms): 34 to 43 s each on one H100.", "HSE06 relaxation and single point, in our DFT code, 4 runs (145 to 146 atoms): 19 to 28 s each on one H100.", "r²SCAN force constants by finite differences, in our DFT code, 3 runs (146 atoms): 194 to 373 s each on 8 vCPUs (AMD EPYC, AMD EPYC 9755, Intel Xeon).", "the molecule H₂ in each method, in our DFT code (2 atoms): 59 s on one H200.", "single points in r²SCAN, HSE06, DD-PBE0, HISS, with the search for lower states, in our DFT code (145 atoms): 94 s on one H100.", "single points in HSE06, with the search for lower states, in our DFT code (145 atoms): 35 s on one H100."]}